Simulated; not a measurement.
{"formula": "BiNbO4", "space_group": "P-1", "property": "effective masses", "method": {"name": "r²SCAN without spin–orbit coupling or phonons, as the bare bands' conductivity masses, averaged over each edge's carriers at 300 K", "program": "The DFT code and BoltzTraP2 26.3.1", "known_error": "Without spin–orbit coupling, masses in compounds of Tl, Pb, Bi, Po or At can be far off, and in our tests on two lead chalcogenides were about four times the measured ones or more."}, "notes": ["A carrier's mass is the harmonic mean over directions.", "The distance to the next band is the least at one k-point, among the states within 0.1 eV of the edge.", "Spin–orbit coupling on its heavy atoms can change the masses markedly.", "Coordinates of k are in the reciprocal axes of the conventional cell.", "The remaining notes are on the crystal's structure and ground state.", "A real form can lie above another if it is made at high pressure or temperature. DFT can also misrank two forms, as r²SCAN puts rutile above anatase, and hcp Co above bcc.", "With spin–orbit coupling a gap in r²SCAN is usually too narrow, so it needn't be nearer the real one than the gap without."], "caution": "Some of these results are doubtful; see the notes after them.", "structure": {"cell": {"a": 5.543, "b": 7.651, "c": 7.973, "alpha": 77.78, "beta": 89.75, "gamma": 92.86}, "sites": [["Bi", "2i", 0.2167, 0.1667, 0.1263], ["Bi", "2i", 0.2652, 0.122, 0.6281], ["Nb", "2i", 0.255, 0.6747, 0.1779], ["Nb", "2i", 0.2768, 0.6554, 0.6783], ["O", "2i", 0.0387, 0.8443, 0.6472], ["O", "2i", 0.0625, 0.4534, 0.7177], ["O", "2i", 0.0585, 0.894, 0.1765], ["O", "2i", 0.2009, 0.6705, 0.9515], ["O", "2i", 0.3434, 0.6807, 0.4473], ["O", "2i", 0.421, 0.4481, 0.2285], ["O", "2i", 0.46, 0.17, 0.8612], ["O", "2i", 0.4941, 0.1039, 0.322]], "relaxed_in": "r²SCAN", "starting_structure": "a measured one from the Crystallography Open Database"}, "values": {"electron_mass_mₑ": 1.7, "electron_masses_by_direction_mₑ": {"at 22° from the normal to the ab plane": 1.1, "at 4° from b": 2.1, "at 21° from the normal to the bc plane": 2.8}, "electron_density_of_states_mass_mₑ": 1.7, "effective_density_of_conduction_states_at_300_K_per_cm3": 5.7e+19, "conduction_bottom_at": "Γ", "distance_to_the_next_conduction_band_eV": 0.03, "hole_mass_mₑ": 1.7, "hole_masses_by_direction_mₑ": {"at 17° from c": 0.88, "at 17° from a": 1.6, "at 3° from the normal to the ac plane": 23}, "hole_density_of_states_mass_mₑ": 3.1, "effective_density_of_valence_states_at_300_K_per_cm3": 1.4e+20, "valence_top_at": "zone-boundary point k = (0, 0.5, 0)", "distance_to_the_next_valence_band_eV": 0.3}, "ground_state": {"method": "r²SCAN", "program": "dft", "energy_above_hull_meV_per_atom": 8, "magnetic_order": "none"}, "notes_on_the_results": {"notes": ["HSE06 puts the valence top at Γ, so the holes' masses may differ from these.", "With spin–orbit coupling the conduction bottom is at a point near k = (0.07, 0.47, 0.04), so the electrons' masses may differ from these.", "The remaining notes are on the crystal's structure and ground state.", "The crystal lies 8 meV per atom above another structure of this formula, a measured one (COD 1532718) in space group Pnna.", "Without spin–orbit coupling, a wide gap in r²SCAN of an oxide of Bi is typically within about 10% of the measured edge of absorption."]}, "run_times": {"this_property": ["r²SCAN single point with band energies, 5 runs (24 atoms, 30 k-points): from 22 s (bands at 91 k-points) to 35 s (bands at 320 k-points) on 16 vCPUs (AMD EPYC), summing to 2.5 min.", "r²SCAN single point with band energies (24 atoms, 30 k-points, bands at 1 k-point): 20 s on 4 vCPUs (Intel Xeon).", "BoltzTraP2, band interpolation and Boltzmann transport (24 atoms, 7 bands, 620 irreducible k-points): 8 s on 4 vCPUs (AMD EPYC).", "Together these used 41 vCPU-minutes."]}}